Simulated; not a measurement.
{"formula": "CoPtS4", "space_group": "C2/m", "property": "plasma frequency and Fermi velocity", "method": {"name": "r²SCAN+rVV10", "program": "The DFT code and BoltzTraP2 26.3.1", "known_error": "In our tests on 28 metals, its plasma frequencies missed the measured ones by 13% in the median and were mostly too high, most of all in the magnets Fe and FeSn, at 1.7 and 2.6 times the measured."}, "notes": ["BoltzTraP2 interpolated the bands from 614 irreducible k-points. The sums over the Fermi surface are at 300 K, without spin–orbit coupling. The plasma frequency is Drude's, unscreened. All electrons are taken to have one mean free path λ, which isn't calculated. Correlations that make electrons heavier are left out."], "structure": {"cell": {"a": 11.236, "b": 3.449, "c": 5.981, "beta": 122.08}, "sites": [["Co", "2a", 0, 0, 0], ["Pt", "2d", 0, 0.5, 0.5], ["S", "4i", 0.1255, 0, 0.4429], ["S", "4i", 0.3786, 0, 0.0315]], "relaxed_in": "r²SCAN+rVV10", "starting_structure": "a calculated one from the Alexandria database"}, "values": {"plasma_frequency_eV": 3.31, "rms_fermi_velocity_1e5_m_per_s": 5.34, "resistivity_times_mean_free_path_1e-16_ohm_m2": 25.2, "lowest_plasma_frequency_eV": 2.47, "highest_plasma_frequency_eV": 3.87, "resistivity_times_mean_free_path_along_best_axis_1e-16_ohm_m2": 18.2, "resistivity_times_mean_free_path_along_worst_axis_1e-16_ohm_m2": 44.1}, "ground_state": {"method": "r²SCAN+rVV10", "program": "dft", "energy_above_hull_meV_per_atom": 73, "magnetic_order": "none"}, "notes_on_the_results": {"notes": ["The plasma frequency is 3.87 eV along b, 3.44 at 13° from c and 2.47 at 13° from the normal to the bc plane, with a root mean square of 3.31. On their own k-mesh, these sums have 0.24 states per eV and atom at the Fermi level.", "The resistivity times λ is 18.2 × 10⁻¹⁶ Ω m² along b, 24.0 at 16° from c and 44.1 at 16° from the normal to the bc plane, with a harmonic mean of 25.2."]}, "run_times": {"this_property": ["r²SCAN+rVV10 single point with band energies, 3 runs (6 atoms, 480 k-points): from 8 s (bands at 614 k-points) to 9 s (bands at 320 k-points) on 16 vCPUs (Intel Xeon), summing to 26 s.", "BoltzTraP2, band interpolation and Boltzmann transport, 2 runs (6 atoms, 3 bands): 5 s (221 irreducible k-points) and 6 s (614 irreducible k-points) on 4 vCPUs (Intel Xeon).", "Together these used 7.7 vCPU-minutes."]}}